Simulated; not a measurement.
{"formula": "K2NiI2Br2", "space_group": "Fmmm", "property": "effective masses", "method": {"name": "r²SCAN+U+rVV10 without spin–orbit coupling or phonons, as the bare bands' conductivity masses, averaged over each edge's carriers at 300 K", "program": "The DFT code and BoltzTraP2 26.3.1"}, "notes": ["A carrier's mass is the harmonic mean over directions.", "The distance to the next band is the least at one k-point, among the states within 0.1 eV of the edge.", "Spin–orbit coupling on its heavy atoms can change the masses markedly.", "The moments are held in their order, which a real crystal may have lost at 300 K. Another order, even of nearly the same energy, can halve or double a heavy mass.", "Values are capped at 50 mₑ. A heavier mass is only rough, and the interpolation's noise can make it far too light.", "These masses can depend strongly on the U, and with the same U two codes differed by a quarter in one of our tests. Real carriers in such a crystal may hop as small polarons, which are left out.", "The remaining notes are on the crystal's structure and ground state.", "In our tests on five chlorides and bromides, the gap in r²SCAN with a U was up to 1.5 eV too narrow.", "r²SCAN+U+rVV10 can choose the wrong magnetic order, or give one to a crystal that really has none."], "caution": "Some of these results are doubtful; see the notes after them.", "structure": {"cell": {"a": 8.568, "b": 9.806, "c": 11.862}, "sites": [["K", "8f", 0.25, 0.25, 0.25], ["Ni", "4a", 0, 0, 0], ["I", "8h", 0, 0.2758, 0], ["Br", "8i", 0, 0, 0.2068]], "relaxed_in": "r²SCAN+U+rVV10 (U = 2.4 eV on Ni)", "starting_structure": "a calculated one from the Alexandria database"}, "values": {"electron_mass_mₑ": "over 50", "electron_masses_by_direction_mₑ": {"along a": 33, "along c": "over 50", "along b": "over 50"}, "electron_density_of_states_mass_mₑ": 17, "effective_density_of_conduction_states_at_300_K_per_cm3": 1.8e+21, "distance_to_the_next_conduction_band_of_its_spin_eV": 0.32, "hole_mass_mₑ": 1.0, "hole_masses_by_direction_mₑ": {"along b": 0.52, "along c": 0.92, "along a": "over 50"}, "hole_density_of_states_mass_mₑ": 3.4, "effective_density_of_valence_states_at_300_K_per_cm3": 1.6e+20, "distance_to_the_next_valence_band_of_its_spin_eV": 0.16}, "ground_state": {"method": "r²SCAN+U+rVV10", "program": "dft", "energy_above_hull_meV_per_atom": 125, "magnetic_order": "antiferromagnetic"}, "notes_on_the_results": {"notes": ["Electrons: 33.0 mₑ along a, 390 along c and 2900 along b, with a harmonic mean of 90. Their density-of-states mass, with all bands and valleys, is 17.1 mₑ. At the edge's own wavevector, the next band of its spin lies 0.38 eV higher. Among the states within 0.1 eV of the edge, that vertical distance falls to about 0.32 eV.", "Holes: 0.52 mₑ along b, 0.92 along c and 160 along a, with a harmonic mean of 1.00. Their density-of-states mass, with all bands and valleys, is 3.38 mₑ. At the edge's own wavevector, the next band of its spin lies 0.32 eV lower. Among the states within 0.1 eV of the edge, that vertical distance falls to about 0.16 eV.", "The magnetic cell is twice as large as the crystal's primitive cell. That folds the bands, so the next band can be the same one, brought from another wavevector."], "on_the_method": {"known_error": "We have no test on magnets or on bands as narrow as its electrons', whose masses depend strongly on the functional and the U, and whose real carriers often hop as small polarons."}}, "run_times": {"this_property": ["r²SCAN+U+rVV10 single point with band energies, 6 runs (14 atoms, 96 k-points, spin-polarised): from 13 s (bands at 1 k-point) to 1.9 min (bands at 258 k-points) on 16 vCPUs (Intel Xeon), summing to 6.0 min.", "BoltzTraP2, band interpolation and Boltzmann transport (14 atoms, 12 bands, 437 irreducible k-points): 9 s on 4 vCPUs (AMD EPYC).", "Together these used 96 vCPU-minutes."]}}